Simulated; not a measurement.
{"formula": "C12H18ClIrO", "space_group": "P-1", "property": "effective masses", "method": {"name": "r²SCAN+rVV10 without spin–orbit coupling or phonons, as the bare bands' conductivity masses, averaged over each edge's carriers at 300 K", "program": "The DFT code and BoltzTraP2 26.3.1"}, "notes": ["A carrier's mass is the harmonic mean over directions.", "The distance to the next band is the least at one k-point, among the states within 0.1 eV of the edge.", "A density-of-states mass gives the effective density of states at 300 K, and can lie under the conductivity mass where a band isn't parabolic.", "Spin–orbit coupling on its heavy atoms can change the masses markedly.", "Coordinates of k are in the reciprocal axes of the conventional cell.", "The remaining notes are on the crystal's structure and ground state.", "In a crystal of molecules, the gap in r²SCAN+rVV10 was typically 35 to 45% narrower than by G₀W₀ in our tests."], "structure": {"cell": {"a": 7.477, "b": 7.98, "c": 11.585, "alpha": 77.5, "beta": 79.03, "gamma": 67.22}, "sites": [["Ir", "2i", 0.1355, 0.3555, 0.2704], ["H", "2i", 0.0032, 0.1465, 0.4577], ["H", "2i", 0.009, 0.8158, 0.1568], ["H", "2i", 0.0823, 0.7536, 0.0122], ["H", "2i", 0.1685, 0.2236, 0.5036], ["H", "2i", 0.1426, 0.7603, 0.3395], ["H", "2i", 0.2214, 0.8388, 0.0756], ["H", "2i", 0.1851, 0.504, 0.936], ["H", "2i", 0.2565, 0.0418, 0.4167], ["H", "2i", 0.2418, 0.265, 0.986], ["H", "2i", 0.3041, 0.5878, 0.435], ["H", "2i", 0.3102, 0.9593, 0.8941], ["H", "2i", 0.2959, 0.7729, 0.6382], ["H", "2i", 0.3938, 0.7205, 0.3127], ["H", "2i", 0.429, 0.3492, 0.9172], ["H", "2i", 0.4252, 0.0387, 0.7581], ["H", "2i", 0.4279, 0.9208, 0.599], ["H", "2i", 0.4635, 0.0144, 0.1105], ["H", "2i", 0.4867, 0.2842, 0.4632], ["C", "2i", 0.1086, 0.4907, 0.6804], ["C", "2i", 0.1394, 0.1719, 0.4321], ["C", "2i", 0.1339, 0.7513, 0.0945], ["C", "2i", 0.2525, 0.5621, 0.1473], ["C", "2i", 0.287, 0.6528, 0.3428], ["C", "2i", 0.2925, 0.379, 0.9775], ["C", "2i", 0.3182, 0.5156, 0.2648], ["C", "2i", 0.3248, 0.3994, 0.0958], ["C", "2i", 0.4422, 0.2499, 0.1794], ["C", "2i", 0.4451, 0.3245, 0.2799], ["C", "2i", 0.4436, 0.7762, 0.6172], ["C", "2i", 0.4522, 0.9438, 0.8416], ["O", "2i", 0.2592, 0.3837, 0.652], ["Cl", "2i", 0.03, 0.1517, 0.2006]], "relaxed_in": "r²SCAN+rVV10", "starting_structure": "a measured one from the Crystallography Open Database"}, "values": {"electron_mass_mₑ": 9.2, "electron_masses_by_direction_mₑ": {"at 23° from [11−1]": 5.2, "at 20° from [1−1−1]": 11, "at 15° from [1−11]": 21}, "electron_density_of_states_mass_mₑ": 5.9, "effective_density_of_conduction_states_at_300_K_per_cm3": 3.6e+20, "conduction_bottom_at": "Γ", "distance_to_the_next_conduction_band_eV": 0.01, "hole_mass_mₑ": 12, "hole_masses_by_direction_mₑ": {"at 6° from [11−1]": 7.0, "at 19° from [101]": 13, "at 26° from the normal to the ac plane": 44}, "hole_density_of_states_mass_mₑ": 10, "effective_density_of_valence_states_at_300_K_per_cm3": 8.2e+20, "valence_top_at": "near k = (0.11, −0.16, 0.39)", "distance_to_the_next_valence_band_eV": 0.02}, "ground_state": {"method": "r²SCAN+rVV10", "program": "dft", "energy_above_hull_meV_per_atom": 111, "magnetic_order": "none"}, "notes_on_the_results": {"notes": ["The remaining notes are on the crystal's structure and ground state.", "Its volume ends 6% smaller than in the measured structure from which it began. The calculation leaves out thermal and zero-point expansion."], "on_the_method": {"known_error": "We have no test on crystals of molecules or on bands as narrow as its electrons' and holes', whose masses depend strongly on the functional, and whose real carriers often hop as small polarons."}}, "run_times": {"this_property": ["r²SCAN+rVV10 single point with band energies, 5 runs (66 atoms, 18 k-points): from 13 s (bands at 1 k-point) to 82 s (bands at 240 k-points) on 16 vCPUs, summing to 4.2 min.", "BoltzTraP2, band interpolation and Boltzmann transport (66 atoms, 4 bands, 255 irreducible k-points): 2 s on 4 vCPUs (Intel Xeon).", "Together these used 67 vCPU-minutes."]}}